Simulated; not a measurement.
{"formula": "LaMg2In3", "space_group": "P6_3/mmc", "property": "orbital make-up of the electronic states", "method": {"name": "r²SCAN, with Löwdin's projections of the states", "program": "our DFT code", "known_error": "In our tests on 61 crystals, our DFT code and VASP agreed within 0.05 eV on a centre and 1 point on a share nine times in ten, but another choice of orbitals often changes a share by 10 to 60% of itself, and typically moves a centre by 0.1 eV, or by 0.3 for an early metal's d and 0.7 for a metal's p."}, "notes": ["Our DFT code projects the states on free atoms' orbitals, made orthogonal by Löwdin's method, and our own script averages over energy, so counts and shares are approximate.", "A shell's centre is the mean energy of the middle 80% of its filled states, over all its element's atoms, and its marks are the means around their 10% and 90% points. Its count includes its share of the bonds, so a formally empty shell has one too.", "Energies are from the Fermi level, and states are counted down to −12 eV, or −17 for La 5d, In 5s and In 5p. A shell may have gaps between its marks, so its centre is a mean and needn't be a level. Weight in a distant band can pull a mark far out, and the centre too.", "Densities of states are of both spins, and are converged to about 5%, except beside narrow peaks and in dips. Those at the Fermi level are averaged over about 0.1 eV, so beside a steep edge they take in its tail.", "The rest of the states lies in shells that aren't named, such as most elements' outer s, or in no orbital, as between the atoms. Most metals' empty p shells aren't projected on, so their neighbours' counts and shares take in part of that weight.", "The d shell of La is wide enough to take in part of the neighbours' states, so its weight in the filled states and at the Fermi level can be too high.", "The f shell of La is empty in the free atom, so its count is mixed in from other states, and its weight in the filled states and at the Fermi level depends much on the projection.", "These states are calculated without spin–orbit coupling, which would split In 5p."], "structure": {"cell": {"a": 5.008, "c": 14.277}, "sites": [["La", "2b", 0, 0, 0.25], ["Mg", "4f", "1/3", "2/3", 0.0934], ["In", "2a", 0, 0, 0], ["In", "4f", "1/3", "2/3", 0.6324]], "relaxed_in": "r²SCAN", "starting_structure": "a calculated one from the Alexandria database"}, "values": {"filled_shells": {"La 5d": {"electrons_per_atom": 2.5, "centre_eV": -1.82, "lower_mark_eV": -5.3, "upper_mark_eV": -0.3}, "La 4f": {"electrons_per_atom": 0.1, "centre_eV": -1.0, "lower_mark_eV": -3.3, "upper_mark_eV": -0.1}, "In 5s": {"electrons_per_atom": 1.3, "centre_eV": -5.38, "lower_mark_eV": -7.7, "upper_mark_eV": -1.8}, "In 5p": {"electrons_per_atom": 2.4, "centre_eV": -2.38, "lower_mark_eV": -6.0, "upper_mark_eV": -0.5}}, "states_at_the_fermi_level_per_eV_per_atom": 0.49, "mean_states_per_eV_per_atom_in_ranges_from_the_fermi_level": {"−1.5 to 0 eV": 0.52, "−0.3 to 0 eV": 0.51, "0 to 0.3 eV": 0.49, "0 to 1.5 eV": 0.48}, "shares_at_the_fermi_level_percent": {"In 5p": 47, "La 5d": 29, "In 5s": 9, "La 4f": 4, "the rest": 12}, "states_at_the_fermi_level_per_eV_per_atom_of_its_element": {"La 5d": 0.84, "La 4f": 0.11, "In 5s": 0.09, "In 5p": 0.45}}, "ground_state": {"method": "r²SCAN", "program": "our DFT code", "energy_above_hull_meV_per_atom": 58, "magnetic_order": "none"}, "notes_on_the_results": {"notes": ["Within 1.5 eV of the Fermi level the density of states, per eV and atom and averaged over about 0.1 eV, is highest (0.80) at the upper end of that range. Within 1.5 eV of the Fermi level it is lowest (0.18) at +0.80 eV."]}, "run_times": {"this_property": ["Our DFT code, r²SCAN single point with density of states (12 atoms, 192 k-points, 1,125-point k-mesh for the density of states): 17 s on 16 vCPUs (AMD EPYC)."]}}